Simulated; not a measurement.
{"formula": "YCuO2", "space_group": "R-3m", "property": "point defect", "of": {"defect": "Y on Cu's site"}, "method": {"name": "r²SCAN supercell at one k-point, searched from several starting structures in PBEsol, corrected for its size, and set against HSE06's band edges", "program": "VASP 6.6.1, with our DFT code for the band edges and the permittivity, and pydefect 0.10.1 for the correction", "known_error": "This sort of defect wasn't checked systematically, but donors' levels deeper than 0.1 eV were 0.4 eV from measured ones on average, and anion vacancies' 0.6 eV; formation energies were 0.5 eV off for Schottky and Frenkel pairs, nearly all in halides, and a like calculation of neutral oxygen vacancies was 0.8 eV off."}, "notes": ["Charges from +2 to −4 were calculated, in a supercell of 64 atoms whose images lie 9.9 Å apart. There, at one mean-value k-point, away from Γ, VASP relaxed 22 defect structures with PBEsol, and then, with r²SCAN, the best at each charge that the defect held. A relaxation stops, often at its first step in the second functional, once it is predicted to gain under 4 meV more in the first or 8 meV in the second, and that gain is counted. One that runs out of steps may have up to 50 meV left. The size correction (after Kumagai and Oba) uses a static permittivity of 7.7 to 11.7 by axis.", "This Y has its usual valence at a charge of +2, so at −2 the last electrons may be trapped on the host's atoms beside it. Only the nearest neighbours are listed, so longer bonds may be left out.", "The remaining notes are on the crystal's structure and ground state.", "r²SCAN binds monovalent Cu in oxides too weakly against divalent Cu and the metal, by about 0.1 eV for each Cu atom in our test against measurement. So it makes Cu₂O unstable against CuO and Cu, though the real one is stable.", "r²SCAN puts Cu's and Ag's filled d levels too high, so such a compound's gap is typically 0.8 to 1.5 eV too narrow, and can close."], "caution": "Some of these results are doubtful; see the notes after them.", "structure": {"cell": {"a": 3.533, "c": 17}, "sites": [["Y", "3a", 0, 0, 0], ["Cu", "3b", 0, 0, 0.5], ["O", "6c", 0, 0, 0.3936]], "relaxed_in": "r²SCAN", "starting_structure": "a calculated one from the Materials Project"}, "values": {"stable_charges": null, "transition_levels": null, "formation_energy_with_fermi_level_at_valence_band_top_eV": null, "formation_energy_with_fermi_level_in_mid_gap_eV": null}, "ground_state": {"method": "r²SCAN", "program": "our DFT code", "energy_above_hull_meV_per_atom": 21, "magnetic_order": "none"}, "notes_on_the_results": {"notes": ["The band edges are HSE06's, by our DFT code, 3.9 eV apart. Aligned by the mean electrostatic potential, HSE06's valence-band top lies 0.73 eV below r²SCAN's, and its conduction-band bottom 0.23 eV above r²SCAN's, whose gap is 2.95 eV with the supercell's settings. Unless it is said below, a deep level stays put while those edges move, so its depth changes by that edge's shift.", "The defect's levels aren't settled, since at a charge of −3 the whole cell rearranged. Started from the same rearrangement, the perfect supercell gains nothing that matters in PBEsol, so the rearrangement is the defect's own, and reaches too far for this cell.", "The study goes on without counting those runs of the defect, so none of the numbers below is settled. As the Fermi level rises through the gap, the defect's charge goes from +2 to +1, then 0, then −1, then −2. (+2/+1) lies 2.11 eV above the valence-band top and 1.81 eV below the conduction-band bottom. (+1/0) lies 2.34 eV above the valence-band top and 1.58 eV below the conduction-band bottom. (0/−1) lies 3.15 eV above the valence-band top and 0.76 eV below the conduction-band bottom. (−1/−2) lies 3.37 eV above the valence-band top and 0.55 eV below the conduction-band bottom.", "At a charge of +2, it has 4 O at 2.16 to 2.49 Å, where Cu had 2 O at 1.81 Å, and lies 1.5 Å off the site, and one Cu atom has moved 0.8 Å away from the defect's site. At a charge of +1, with one unpaired electron and 56% of the atoms' spin on three Cu, it has 4 O at 2.19 to 2.35 Å, where Cu had 2 O at 1.81 Å, and lies 1.5 Å off the site, and one Cu atom has moved 0.9 Å away from the defect's site. At a charge of 0, it has 4 O at 2.18 to 2.33 Å, where Cu had 2 O at 1.81 Å, and lies 1.5 Å off the site, and one Cu atom has moved 0.8 Å away from the defect's site. At a charge of −1, with one unpaired electron and 43% of the atoms' spin on one Y, it has 4 O at 2.19 to 2.40 Å, where Cu had 2 O at 1.81 Å, and lies 1.4 Å off the site, and one Cu atom has moved 0.8 Å away from the defect's site. At a charge of −2, it has 4 O at 2.18 to 2.44 Å, where Cu had 2 O at 1.81 Å, and lies 1.3 Å off the site, and 2 Cu atoms have moved 0.8 to 0.9 Å off their sites.", "Formation energy, not settled: 4.69 eV with the Fermi level in mid-gap (0.77 eV at the valence-band top and 3.91 eV at the conduction-band bottom), under the conditions of growth that favour the defect most, with chemical potentials, counted from the elements at 0 K, of −7.37 eV for Y and 0.00 eV for Cu, in equilibrium with elemental Cu and solid Y₂O₃ from the Materials Project. These energies put the crystal 21 meV per atom above its competing phases of other formulas, which is within the functional's error, so it is taken as level with them, which narrows the chemical potentials' range or fixes them.", "At a charge of +1 the defect can capture a hole from the valence-band top, which frees 2.11 eV. Its luminescence isn't settled, since its levels aren't, so these numbers are only for information. The atoms then move, by 3.7 amu^½ Å in mass-weighted distance, and give 0.54 eV to phonons, so the emission peaks at 1.57 eV. Of that relaxation, 0.07 eV is the correction for the cell's size, mostly for the ions' polarisation beyond it. The motion and its forces are only those within the cell. By the forces that set off that motion, the phonons' mean energy is 52 meV, and so the Huang–Rhys factor is 10. That makes the band 0.39 eV wide at half its height in the cold, and 0.45 eV at 300 K. The two states' parabolas cross 1.2 eV up, which is the classical barrier to capture without light. Any error in HSE06's gap passes into these energies.", "At a charge of −3 at least one starting structure didn't settle, or rearranged the whole cell, and is left out.", "These further numbers aren't settled. Another state at a charge of −3 isn't counted, since the whole cell rearranged. If it is counted, then by r²SCAN's own states, at +2, +1, 0, −1, −2, −3 and −4, (−2/−3) lies 0.38 eV below the conduction-band bottom.", "Another form of this crystal is 1 meV per atom lower, so this one may be unstable to a distortion that this supercell can't hold."]}, "run_times": {"this_property": ["Our DFT code, r²SCAN single point (4 atoms, 196 k-points): 4 s on 4 vCPUs (AMD EPYC).", "Our DFT code, HSE06 single point with band energies, 2 runs (4 atoms, 196 k-points): 15 s (bands at 1 k-point) and 17 s (bands at 3 k-points) on 16 vCPUs (AMD EPYC).", "Our DFT code, r²SCAN single point with band energies (4 atoms, 320 k-points, bands at 4 k-points): 4 s on 4 vCPUs (AMD EPYC).", "Our DFT code, r²SCAN DFPT Γ-point phonons, permittivity and Born charges with their ground state (4 atoms, 256 k-points, further k-points of its own for the field's response): 19 s on 4 vCPUs (AMD EPYC).", "pydefect, finite-size charge corrections, 26 runs: 2 to 3 s each on 4 vCPUs, summing to 70 s.", "Its runs, timed or not, include those on the perfect crystal, and any on an element, but not those behind its hull of competing phases."]}}